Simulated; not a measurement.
{"formula": "Zn2SeS", "space_group": "R3m", "property": "core-level binding energy in X-ray photoemission", "of": {"line": "Se 3d5/2"}, "method": {"name": "HSE06 without the valence electrons' spin–orbit coupling, with a core electron taken out of one atom in a supercell of 48 atoms, and the valence electrons relaxed (ΔSCF)", "program": "dft", "known_error": "In our tests without moments, this calculation in HSE06 put 15 measured lines of elements past Ti too low by 0.4 to 2.8 eV, so only differences between one element's crystals should be set against measurements."}, "notes": ["The hole leaves the supercell charged. The DFT code adds 0.35 eV for its periodic images, with the electrons' permittivity of 5.9 that it gives in r²SCAN.", "Counted from the valence band's top, an energy tells as much of that top as of the atom's charge, and a spectrum that is counted from the Fermi level would lie higher.", "The energies are the calculation's own, with no measured line to set their scale. In the supercell, the DFT code's search for a lower state of the electrons was off. Satellites, vibrations and surfaces are left out.", "The remaining notes are on the crystal's structure and ground state.", "The gap in r²SCAN is typically 20 to 30% too narrow, by our tests."], "values": {"binding_energy_from_the_valence_band_top_eV": 52.56, "counted_from": "the valence band's top"}, "structure": {"cell": {"a": 3.908, "c": 19.163}, "sites": [["Zn", "3a", 0, 0, 0], ["Zn", "3a", 0, 0, 0.4926], ["Se", "3a", 0, 0, 0.6207], ["S", "3a", 0, 0, 0.1216]], "relaxed_in": "r²SCAN", "starting_structure": "a calculated one from the Materials Project"}, "ground_state": {"method": "r²SCAN", "program": "dft", "energy_above_hull_meV_per_atom": 13, "magnetic_order": "none"}, "notes_on_the_results": {"notes": ["The same calculation in plain r²SCAN gives 53.93 eV. Part of that difference is the core's own, and alike in all of the element's crystals."]}, "run_times": {"this_property": ["HSE06 single point (4 atoms, 96 k-points): 16 s on 16 vCPUs (AMD EPYC).", "r²SCAN DFPT permittivity and Born charges with their ground state (4 atoms, 256 k-points, further k-points of its own for the field's response): 33 s on 4 vCPUs (AMD EPYC).", "pydefect, image-charge correction: 2 s on 4 vCPUs (AMD EPYC).", "HSE06 ΔSCF core-level binding energy from a ground state and a spin-polarised core-hole run (48 atoms, 8 k-points): 30 min on 32 vCPUs (AMD EPYC).", "r²SCAN single point (4 atoms, 96 k-points): 7 s on 4 vCPUs (AMD EPYC).", "r²SCAN ΔSCF core-level binding energy from a ground state and a spin-polarised core-hole run (48 atoms, 8 k-points): 95 s on 16 vCPUs (AMD EPYC).", "Together these used 17 vCPU-hours."]}}